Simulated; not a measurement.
{"formula": "PbSn2Se3", "space_group": "P-3m1", "property": "Mössbauer parameters", "of": {"nucleus": "119Sn"}, "method": {"name": "r²SCAN+rVV10", "program": "dft", "known_error": "In our tests its isomer shifts missed 27 measured ones by 0.12 mm/s on average, and its splittings were typically a quarter off, and too large for tin(II)."}, "notes": ["The parameters are for atoms at rest. Velocities are for the γ ray of 23.87 keV. The splitting has the sign of eQVzz, for the excited level's tabulated quadrupole moment Q of −132 mb (Stone, IAEA, INDC(NDS)-0833, 2021).", "The isomer shift is against CaSnO₃ or SnO₂, from the density at the nucleus by a straight line that is fitted to the measured shifts of 27 sites. How well it ranks similar crystals hasn't been tested.", "Spin–orbit coupling is left out, which can move the gradients at and beside Pb and Sn. In our tests it moved some heavy elements' by next to nothing, and Bi's in Bi₂Se₃ by over half.", "The remaining notes are on the crystal's structure and ground state.", "The ground state's two gaps alone don't show whether spin–orbit coupling has inverted the bands."], "caution": "The crystal's structure or ground state is in some doubt; see the notes after the results.", "values": {"sites": {"Sn": {"isomer_shift_mm_per_s": 3.73, "quadrupole_splitting_mm_per_s": -0.01, "Vzz_1e21_V_per_m2": 0.166, "asymmetry": 0, "Vzz_axis": "along c"}}}, "structure": {"cell": {"a": 4.268, "c": 10.456}, "sites": [["Pb", "1a", 0, 0, 0], ["Sn", "2d", "1/3", "2/3", 0.3364], ["Se", "1b", 0, 0, 0.5], ["Se", "2d", "1/3", "2/3", 0.8262]], "relaxed_in": "r²SCAN+rVV10", "starting_structure": "a calculated one from the Materials Project"}, "ground_state": {"method": "r²SCAN+rVV10", "program": "dft", "energy_above_hull_meV_per_atom": 31, "magnetic_order": "none"}, "notes_on_the_results": {"notes": ["By Löwdin's projections, Sn's valence shell holds 1.89 s and 1.73 p electrons, of which the p orbital along the axis of Vzz holds 0.57 electrons, and the two across it 0.58 each on average. These counts move charge from anions to cations, so they compare only between sites with like neighbours, and to about 0.03 electron. In our tests an imbalance of under 0.2 electron followed the gradient poorly. In a few test crystals an s electron was worth about +3.6 mm/s of shift, and a p electron −0.4.", "The remaining notes are on the crystal's structure and ground state.", "The ground state's bands, in r²SCAN+rVV10, touch or overlap only slightly, and that functional can close a real gap."]}, "run_times": {"this_property": ["r²SCAN+rVV10 single point with electric field gradients (6 atoms, 243 k-points): 17 s on 4 vCPUs (Intel Xeon).", "r²SCAN+rVV10 single point (6 atoms, 243 k-points): 19 s on 4 vCPUs (Intel Xeon).", "Together these used 2.4 vCPU-minutes."]}}